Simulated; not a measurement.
{"formula": "SnS2", "space_group": "Fd-3m", "property": "Seebeck coefficient against doping and temperature", "of": {"carriers": "electrons"}, "method": {"name": "Boltzmann equation at a constant relaxation time, on r²SCAN's bands with spin–orbit coupling", "program": "The DFT code and BoltzTraP2 26.3.1"}, "notes": ["BoltzTraP2 interpolated the bands from 247 k-points that symmetry leaves distinct, and misses further points near the edges by about 2 meV.", "Each mass is that of one parabolic band with as many electrons and the same conductivity or Seebeck coefficient.", "While one sign of carrier conducts, the coefficient depends on how the relaxation time changes with energy, and not on its length. The second set of values has scattering in proportion to the density of states, which in doped crystals missed measurements by more, nearly always falling short, and sometimes had the wrong sign.", "The highest power factor is sought among the dopings of 10¹⁷ to 10²¹ per cm³ that give the coefficient the carriers' own sign, and leave the Fermi level within 0.5 eV of the gap.", "Doping only moves the Fermi level in the static crystal's bands, which is crude at 10²¹ per cm³. Phonon drag and polarons are left out, and whether the crystal can be so doped or so heated isn't calculated.", "The remaining notes are on the crystal's structure and ground state.", "The gap in r²SCAN is typically 20 to 30% too narrow, by our tests."], "caution": "Some of these results are doubtful; see the notes after them.", "values": {"net_doping_per_cm3": [1e+18, 1e+19, 1e+20, 1e+21], "seebeck_coefficient_microvolt_per_K": {"300 K": [-488, -293, -119, -29], "600 K": [-578, -381, -192, -59], "900 K": [-631, -434, -241, -86]}, "seebeck_coefficient_with_scattering_by_density_of_states_microvolt_per_K": {"300 K": [-431, -241, -85, -13], "600 K": [-526, -330, -148, -28], "900 K": [-578, -381, -191, -44]}, "conductivity_over_relaxation_time_1e18_per_ohm_m_s": {"300 K": [0.062, 0.62, 6.1, 52], "600 K": [0.06, 0.6, 5.9, 51], "900 K": [0.058, 0.58, 5.7, 50]}, "undoped_seebeck_coefficient_microvolt_per_K": {"900 K": -463}, "undoped_seebeck_coefficient_with_scattering_by_density_of_states_microvolt_per_K": {"900 K": -845}, "undoped_conductivity_over_relaxation_time_1e18_per_ohm_m_s": {"900 K": 0.0024}, "undoped_carriers_of_each_sign_per_cm3": {"900 K": 3.3e+16}, "fermi_level_above_the_conduction_band_bottom_eV": {"300 K": [-0.08, -0.01, 0.08, 0.35], "600 K": [-0.21, -0.09, 0.05, 0.34], "900 K": [-0.37, -0.19, 0.0, 0.33]}, "conductivity_mass_in_electron_masses": {"300 K": [0.46, 0.46, 0.46, 0.54], "600 K": [0.47, 0.47, 0.48, 0.55], "900 K": [0.49, 0.49, 0.5, 0.57]}, "seebeck_mass_in_electron_masses": {"300 K": [0.96, 0.96, 0.96, 0.98], "600 K": [0.96, 0.96, 0.97, 0.99], "900 K": [0.97, 0.97, 0.97, 1.0]}, "highest_power_factor_over_relaxation_time_1e10_W_per_m_K2_s": {"300 K": 8.8, "600 K": 24, "900 K": 41}, "doping_at_that_power_factor_per_cm3": {"300 K": 8e+19, "600 K": 2e+20, "900 K": 4e+20}, "seebeck_coefficient_at_that_power_factor_microvolt_per_K": {"300 K": -137, "600 K": -137, "900 K": -141}, "gap_of_these_bands_eV": 1.53}, "structure": {"origin_choice": 2, "cell": {"a": 10.44}, "sites": [["Sn", "16c", 0, 0, 0], ["S", "32e", 0.2469, 0.2469, 0.2469]], "relaxed_in": "r²SCAN", "starting_structure": "a calculated one from the Materials Project"}, "ground_state": {"method": "r²SCAN", "program": "dft", "energy_above_hull_meV_per_atom": 0, "magnetic_order": "none"}, "notes_on_the_results": {"notes": ["The bands have a gap of 1.53 eV, against a gap of 1.53 eV without spin–orbit coupling.", "Within 0.3 eV of their bottom, the conduction bands have minima at Γ (one valley, shared by 3 bands).", "The undoped values hang on the gap, and the coefficient above all on the assumption that electrons and holes have the same relaxation time. At 900 K they hold only for a perfect crystal, since a real one's defects can outnumber so few carriers. At 900 K the coefficient can be tens of μV/K off, since the sums count no state over 18 kT from the Fermi level. At 300 and 600 K the gap is too wide for the sums to give them."], "on_the_method": {"known_error": "In our only tests with gaps over 1 eV in r²SCAN, on three oxides and TiCoSb, whose gaps reach 2.2 eV, it fell short of all 14 measured coefficients, typically by a third."}}, "run_times": {"this_property": ["r²SCAN+SOC single point with band energies, 4 runs (12 atoms, 3×3×3 k-mesh): from 6 s (bands at 10 k-points) to 46 s (bands at 167 k-points) on 16 vCPUs (AMD EPYC), summing to 90 s.", "BoltzTraP2, band interpolation and Boltzmann transport (12 atoms, 15 bands, 247 irreducible k-points): 7 s on 4 vCPUs (Intel Xeon).", "BoltzTraP2, band interpolation and search for valleys (12 atoms, 15 bands, 247 irreducible k-points): 15 s on 4 vCPUs (Intel Xeon).", "Together these used 25 vCPU-minutes."]}}